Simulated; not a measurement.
{"formula": "KBaFeO3", "space_group": "Cmce", "property": "surface energy and band edges", "of": {"face": "(0 0 1)", "termination": "O, with Ba at 0.41 Å beneath it as cut"}, "method": {"name": "r²SCAN+U (U = 2.5 eV on Fe) on a slab, with HSE06 for the band edges that are marked so", "program": "dft", "known_error": "Magnets with a gap are untested, and on ten faces of other crystals ionisation energies were on average 0.8 eV too low in r²SCAN and 0.4 eV off in HSE06, and up to 1.7 and 1.1 too low. No slab in those tests had a U."}, "notes": ["The slab was started in the crystal's magnetic order, and no other was tried at the face.", "The band edges are the crystal's own, and leave out the face's states in the gap.", "The moments are sizes, for each element's outermost atoms, however deep those lie. Each is within a sphere whose radius is about 0.4 of its atom's shortest bond, so a change in that bond at the face changes the value by that alone.", "The cut breaks 11.9 Ba–O (2.72 to 2.73 Å) and 6.0 K–O (2.82 Å) bonds per nm², for the two new faces together.", "With a U, the d or f electrons at a face may have several states, and no other was sought.", "The slab is bare and stoichiometric. A learned potential (PET-OMat) chose its cut and starting positions, from which r²SCAN+U relaxed it, with its middle held. A reconstruction may have been missed.", "The remaining notes are on the crystal's structure and ground state.", "In our tests on oxides, the gap in r²SCAN with a U missed measured ones by 0.5 eV on average, and was about as often too wide as too narrow.", "r²SCAN+U can choose the wrong magnetic order, or give one to a crystal that really has none."], "structure": {"cell": {"a": 5.813, "b": 11.56, "c": 12.803}, "sites": [["K", "8f", 0, 0.0479, 0.1416], ["Ba", "8f", 0, 0.1434, 0.5808], ["Fe", "8f", 0, 0.2304, 0.3365], ["O", "8e", 0.25, 0.2685, 0.25], ["O", "8f", 0, 0.0753, 0.3764], ["O", "8f", 0, 0.1703, 0.9511]], "relaxed_in": "r²SCAN+U (U = 2.5 eV on Fe)", "starting_structure": "a measured one from the Crystallography Open Database", "slab": {"atoms": 96, "thickness_A": 25.6, "surface_cell": {"a": 5.81, "b": 11.56, "gamma": 90.0}}}, "values": {"surface_energy_J_per_m2": 0.63, "ionisation_energy_eV": 4.4, "electron_affinity_eV": 1.05, "ionisation_energy_hse06_eV": 5.06, "electron_affinity_hse06_eV": 0.61, "gap_at_face_eV": 3.11, "filled_surface_states_above_valence_top_eV": 0.23, "tensile_surface_stress_averaged_over_directions_N_per_m": 1.1, "outer_atoms_move_out_from_slab_middle_A": {"O": -0.13}, "moment_within_spheres_of_topmost_atoms_μB": {"Fe": 3.62}, "their_moment_within_spheres_in_the_crystal_μB": {"Fe": 3.65}}, "ground_state": {"method": "r²SCAN+U", "program": "dft", "energy_above_hull_meV_per_atom": 0, "magnetic_order": "antiferromagnetic"}, "run_times": {"this_property": ["The learned potential PET-OMat, first guess at the structure, which DFT may not use (48 atoms): 11 s on 4 vCPUs (AMD EPYC).", "The learned potential PET-OMat, screening and relaxations of candidate slabs, 4 runs: from 2.1 min (at most 96 atoms, 1 face) to 13 min (at most 200 atoms, 7 faces) on 16 vCPUs (AMD EPYC), summing to 24 min.", "r²SCAN+U relaxation in a fixed cell, 6 runs (spin-polarised, cell with vacuum): from 57 s (48 atoms, 6 k-points, 6 steps) to 9.8 min (144 atoms, 3 k-points, 6 steps) on 16 vCPUs, summing to 21 min.", "r²SCAN+U single point, 13 runs (spin-polarised): from 26 s (48 atoms, 3 k-points, cell with vacuum) to 8.0 min (144 atoms, 4 k-points, cell with vacuum) on 16 vCPUs, summing to 29 min.", "r²SCAN+U single point with band energies, 4 runs (spin-polarised): from 24 s (48 atoms, 8 k-points, bands at 1 k-point) to 15 min (144 atoms, 4 k-points, bands at 13 k-points, cell with vacuum) on 16 vCPUs (Intel Xeon), summing to 30 min.", "HSE06 single point with band energies (48 atoms, 8 k-points, bands at 3 k-points, spin-polarised): 1.7 min on 32 vCPUs (Intel Xeon).", "HSE06 single point, 3 runs (spin-polarised, cell with vacuum): from 3.8 min (48 atoms, 6 k-points) to 24 min (96 atoms, 3 k-points) on 16 vCPUs (Intel Xeon), summing to 32 min.", "Together these used 37 vCPU-hours.", "These runs were for 3 cuts of its faces together."]}}